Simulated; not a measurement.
{"formula": "Cr3Rh7", "space_group": "C2/m", "property": "magnetic moments under pressure", "method": {"name": "r²SCAN, from cells of slightly less and more volume with the shape and atoms relaxed, at 0 K", "program": "dft", "known_error": "In our tests of r²SCAN on three strongly magnetic metals, the net moment's fall with pressure was within 12% of the measured one in two of them, but three times too small in YFe₂, and in 29 crystals whose d ln m/d ln V was 1 or more, another meta-GGA found no magnetic order in half, and typically differed by a factor of two in the rest."}, "notes": ["The remaining notes are on the crystal's structure and ground state.", "r²SCAN puts the magnetic metals Cr, Fe and Co too low in energy beside many of their compounds, so one that has been made can seem unstable, most of all where that element is among its competing phases.", "r²SCAN can give a metal moments that are too large, or that the real one lacks, and can choose the wrong order."], "values": {"log_moment_slope_with_log_volume": 1.55, "hydrostatic_bulk_modulus_GPa": 222}, "structure": {"cell": {"a": 13.682, "b": 3.795, "c": 5.342, "beta": 101.89}, "sites": [["Cr", "2a", 0, 0, 0], ["Cr", "4i", 0.1964, 0, 0.6047], ["Rh", "2c", 0, 0, 0.5], ["Rh", "4i", 0.2021, 0, 0.1069], ["Rh", "4i", 0.3976, 0, 0.6958], ["Rh", "4i", 0.4012, 0, 0.1977]], "relaxed_in": "r²SCAN", "starting_structure": "a calculated one from the Alexandria database"}, "ground_state": {"method": "r²SCAN", "program": "dft", "energy_above_hull_meV_per_atom": 11, "magnetic_order": "antiferromagnetic"}, "notes_on_the_results": {"notes": ["With 2% less and more volume (steps of 0.02 in ln V), and the shape and atoms relaxed, in the same magnetic order, the pressure changes by +4.68 and −4.22 GPa, which is a bulk modulus of 222 GPa. Each 1% of volume changes a by 0.34%, b by 0.34% and c by 0.32%, and the angles too.", "The integral of the spin density's size, which is 1.11 μB per atom, changes by −3.12% when squeezed and by +3.09% when stretched, so d ln m/d ln V is 1.55."]}, "run_times": {"this_property": ["r²SCAN relaxation in a fixed cell, 9 runs (20 atoms, 336 k-points, spin-polarised): from 43 s (2 steps) to 2.1 min (3 steps) on 16 vCPUs, summing to 10 min."]}}